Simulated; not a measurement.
{"formula": "Sr3CuTa2O9", "space_group": "C2/m", "property": "Bader charges", "method": {"name": "r²SCAN+U (U = 3 eV on Cu), with Bader's analysis of the density", "program": "our DFT code", "known_error": "In our tests on over 100 crystals, our DFT code's and VASP's mean charges of an element differed by 0.01 e in the median, and by about 0.3 e at most, in perchlorates, where our DFT code's match a calculation with all the electrons."}, "notes": ["Sites are numbered by element in the order of the structure's list, and are given only where an element's atoms differ by 0.05 e or more.", "A Bader charge is not an oxidation state: in a salt it's usually smaller, and in an alloy it also counts how the atoms share the space.", "Our own script averages the atoms' charges, and gives any maximum of the density on a bond between two like atoms of a non-metal or metalloid to those atoms.", "The values leave out spin–orbit coupling.", "The remaining notes are on the crystal's structure and ground state.", "In our tests on ten oxides and oxychlorides of divalent Cu, the gap in r²SCAN with a U missed measured ones by 0.4 eV on average, and was from 1.0 too narrow to 0.4 too wide.", "r²SCAN+U can choose the wrong magnetic order, or give one to a crystal that really has none.", "With a U, an order of the d orbitals can distort a crystal far more than it really does."], "structure": {"cell": {"a": 10.011, "b": 5.556, "c": 6.99, "beta": 93.34}, "sites": [["Sr", "2a", 0, 0, 0], ["Sr", "4i", 0.3327, 0, 0.6654], ["Cu", "2c", 0, 0, 0.5], ["Ta", "4i", 0.3416, 0, 0.1782], ["O", "2b", 0, 0.5, 0], ["O", "4e", 0.25, 0.25, 0], ["O", "4i", 0.1965, 0, 0.341], ["O", "8j", 0.0652, 0.2476, 0.6825]], "relaxed_in": "r²SCAN+U (U = 3 eV on Cu)", "starting_structure": "a calculated one from the Alexandria database"}, "values": {"mean_charges_e": {"Sr": 1.65, "Cu": 1.3, "Ta": 2.96, "O": -1.35}, "charges_of_unlike_sites_e": {"O1": -1.42, "O2": -1.4, "O3": -1.34, "O4": -1.32}, "mean_basin_volumes_Å3": {"Sr": 16.4, "Cu": 8.6, "Ta": 8.8, "O": 13.2}}, "ground_state": {"method": "r²SCAN+U", "program": "our DFT code", "energy_above_hull_meV_per_atom": 4, "magnetic_order": "antiferromagnetic"}, "notes_on_the_results": {"notes": ["The remaining notes are on the crystal's structure and ground state.", "The crystal's relaxation began in space group P-3m1 with 15 atoms in the primitive cell, and didn't keep that symmetry."]}, "run_times": {"this_property": ["Our DFT code, r²SCAN+U single point with Bader charges (30 atoms, 120 k-points, spin-polarised): 45 s on 16 vCPUs (AMD EPYC)."]}}